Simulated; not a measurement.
{"formula": "ScPdPt", "space_group": "Cmcm", "property": "plasma frequency and Fermi velocity", "method": {"name": "r²SCAN", "program": "The DFT code and BoltzTraP2 26.3.1", "known_error": "In our tests on 28 metals, its plasma frequencies missed the measured ones by 13% in the median and were mostly too high, most of all in the magnets Fe and FeSn, at 1.7 and 2.6 times the measured."}, "notes": ["BoltzTraP2 interpolated the bands from 968 irreducible k-points. The sums over the Fermi surface are at 300 K, without spin–orbit coupling. The plasma frequency is Drude's, unscreened. All electrons are taken to have one mean free path λ, which isn't calculated. Correlations that make electrons heavier are left out."], "structure": {"cell": {"a": 4.407, "b": 8.549, "c": 5.425}, "sites": [["Sc", "4c", 0, 0.3042, 0.25], ["Pd", "4a", 0, 0, 0], ["Pt", "4c", 0, 0.6168, 0.25]], "relaxed_in": "r²SCAN", "starting_structure": "a calculated one from the Alexandria database"}, "values": {"plasma_frequency_eV": 4.92, "rms_fermi_velocity_1e5_m_per_s": 6.41, "resistivity_times_mean_free_path_1e-16_ohm_m2": 13.8, "lowest_plasma_frequency_eV": 4.48, "highest_plasma_frequency_eV": 5.37, "resistivity_times_mean_free_path_along_best_axis_1e-16_ohm_m2": 11.3, "resistivity_times_mean_free_path_along_worst_axis_1e-16_ohm_m2": 16.3}, "ground_state": {"method": "r²SCAN", "program": "dft", "energy_above_hull_meV_per_atom": 39, "magnetic_order": "none"}, "notes_on_the_results": {"notes": ["The plasma frequency is 5.37 eV along a, 4.86 along c and 4.48 along b, with a root mean square of 4.92. On their own k-mesh, these sums have 0.38 states per eV and atom at the Fermi level.", "The resistivity times λ is 11.3 × 10⁻¹⁶ Ω m² along a, 14.9 along c and 16.3 along b, with a harmonic mean of 13.8.", "The remaining notes are on the crystal's structure and ground state.", "The crystal's relaxation began in space group Pnma with 12 atoms in the primitive cell, and ended within 0.03 Å of the higher symmetry of space group Cmcm."]}, "run_times": {"this_property": ["r²SCAN single point with band energies (6 atoms, 480 k-points, bands at 136 k-points): 19 s on 4 vCPUs (Intel Xeon).", "r²SCAN single point with band energies, 4 runs (6 atoms, 480 k-points): from 10 s (bands at 333 k-points) to 17 s (bands at 968 k-points) on 16 vCPUs (Intel Xeon), summing to 50 s.", "BoltzTraP2, band interpolation and Boltzmann transport, 3 runs (6 atoms, 4 bands): from 10 s (136 irreducible k-points) to 13 s (968 irreducible k-points) on 4 vCPUs (AMD EPYC), summing to 33 s.", "Together these used 17 vCPU-minutes."]}}